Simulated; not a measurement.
{"formula": "CoP2", "space_group": "P2_1/c", "property": "refractive index and optical absorption", "method": {"name": "r²SCAN by independent particles, moved to HSE06's gap, without excitons, local fields, phonons or spin–orbit coupling", "program": "dft", "known_error": "In our tests on 54 crystals with direct gaps over 1.2 eV, it missed the refractive index measured below the gap by 3% on average, while Abbe numbers were about a quarter too high, and absorption near the edge was often only half the measured."}, "notes": ["The onsets share the error of HSE06's gap. In our tests on eight compounds of Cr, Fe, Co or Ni without moments, HSE06's gap was always wider than the measured one, by 0.5 to 2.3 eV, about as much as it lay above plain r²SCAN's.", "Coordinates of k are in the reciprocal axes of the conventional cell."], "caution": "Some of these results are doubtful; see the notes after them.", "values": {"refractive_index_at_long_wavelengths": 4.48, "electronic_permittivity": 20.1, "refractive_index_at_589_nm": 5.16, "refractive_index_at_589_nm_by_polarisation": {"along b": 4.99, "at 28° from a": 5.0, "at 52° from c": 5.49}, "birefringence_at_long_wavelengths": 0.235, "birefringence_at_589_nm": 0.498, "abbe_number": null, "onset_of_direct_absorption_at_1_per_μm_eV": 1.19, "onset_above_band_gap_eV": 0.42, "onset_of_direct_absorption_at_10_per_μm_eV": 1.38, "direct_absorption_at_589_nm_per_μm": 25, "efficiency_of_an_ideal_solar_cell_0.5_μm_thick_by_direct_absorption_percent": 18.2}, "structure": {"cell": {"a": 5.519, "b": 5.523, "c": 5.586, "beta": 114.34}, "sites": [["Co", "4e", 0.2279, 0.0018, 0.2122], ["P", "4e", 0.1605, 0.128, 0.8186], ["P", "4e", 0.3424, 0.6262, 0.1327]], "relaxed_in": "r²SCAN", "starting_structure": "a measured one from the Crystallography Open Database"}, "ground_state": {"method": "r²SCAN", "program": "dft", "energy_above_hull_meV_per_atom": 0, "magnetic_order": "none"}, "notes_on_the_results": {"notes": ["Every transition is moved up by 0.19 eV, which makes the least direct gap 0.77 eV, as in HSE06. That is also its band gap.", "The transition across r²SCAN's least direct gap, at the zone-boundary point k = (0.5, 0, 0), is forbidden or nearly so: its Kane energy 2|p|²/m is under 0.01 eV. The first transition at that point whose mean Kane energy is 1 eV or more lies 1.22 eV higher.", "Direct absorption that is under 1 per μm, but can still matter in a thick piece, begins at the least direct gap of 0.77 eV.", "The polarisations' onsets lie close together: their spread, from where one reaches 1 per μm to where all do, is 0.07 eV.", "Up to 8 eV, the mean ε₂, smoothed, has a peak of 33 at 3.6 eV.", "Light of 589 nm lies above the direct gap, so the index there is the real part of a complex one, which we haven't tested and which can change fast with the wavelength. The mean index doesn't rise from 656 nm to 486, where it is 5.11 and 4.85, so it has no Abbe number.", "Sunlight (AM1.5G) offers 56.6 mA/cm² above the band gap of 0.77 eV, of which a film 500 nm thick on a mirror, with no reflection at its front, absorbs 41.3. With only the radiative loss of a perfect absorber with that gap, a film's efficiency would be 18.2%.", "If this gap lies between the filled and the empty d levels of Co, HSE06 may overstate it, since in pyrite it sets such levels over 1 eV farther apart than GW does (Zhang and Jiang, 2021, Front. Chem. 9, 747972). The onsets would then be too high, and the index too low.", "The remaining notes are on the crystal's structure and ground state.", "Learned potentials relaxed some other structures of this formula and put them higher, and DFT didn't calculate them, so one may still be lower.", "At its size, the gap in r²SCAN is typically 20 to 40% too narrow, by our tests, and can be under half the real one."]}, "run_times": {"this_property": ["HSE06 single point with band energies (12 atoms, 90 k-points, bands at 9 k-points): 2.6 min on 16 vCPUs (AMD EPYC).", "r²SCAN single point with independent-particle optics, 2 runs (12 atoms, 252 k-points): 23 s (1 k-point for the optics, 36 empty bands) and 16 min (55 empty bands) on 4 vCPUs.", "Together these used 1.8 vCPU-hours."]}}